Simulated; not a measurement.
{"step": "CHNH* → HCN* + H*", "face": "Ni(111)", "about": "Part of a network of reactions for the thermal atomic layer deposition of Ni on itself. The slab was cut from the crystal at rev-vdW-DF2's lattice (a = 3.497 Å), and is 6.1 Å thick, with its lowest 50% of atoms held. It's a magnet in rev-vdW-DF2, with up to 0.7 μB on an atom, and the learned potentials that proposed its structures take no spin. In rev-vdW-DF2's tests of this slab with Cl, CO and an adatom, a finer k-mesh than the energies' moved an energy of adsorption by up to 0.01 eV (0.8%), a wider cell (where the site was the same) by 0.007 eV (0.4%), and more held layers by 0.01 eV (0.6%), where the percentages are of those energies' mean size. r²SCAN+rVV10 makes the clean slab a stronger magnet than rev-vdW-DF2 does (0.81 μB an atom against 0.65), and can stand apart on it: counted from CH₄ and H₂, it puts a C atom 0.48 eV higher, against at most 0.13 on the pure metals without spin.", "method": "Plane-wave PAW DFT in our DFT code. rev-vdW-DF2 made the structures and vibrations, from starts that learned potentials proposed, and r²SCAN+rVV10, optB88-vdW and RPBE are single points on those structures. optB88-vdW is close kin to rev-vdW-DF2, so their agreement shows little, and RPBE has no dispersion, so it binds large fragments too weakly. A star marks what is adsorbed. Each fragment is alone in its cell on a clean face, where a film that grows is crowded and rough. Energies are electronic, with no zero-point energy unless they say so. The slab is Ni64, with its lowest 32 atoms held, in a cell of 0.85 nm² by 22.5 Å, with a dipole correction. Its k-mesh is 2×2 shifted for structures and 3×3 shifted for energies, which are extrapolated from a Gaussian smearing of 0.2 eV. Each energy had a search for lower electronic states. rev-vdW-DF2's also tested for a magnet, and the other methods have spin only where it found one. Wavenumbers are with the slab held still, so by the reduced mass the stretch of a bond to one of its atoms is too low, by up to about half where that atom is much the lighter. Reactants and products are each at their lowest found, and apart, from runs that aren't among those timed here. Atoms count as bonded within 1.22 times the sum of their covalent radii plus 0.1 Å, and hollows of different stacking aren't told apart.", "search": "The learned potential PET-MAD began 18 scans and 40 guesses with the bonds half made, and refined the lowest, which it also tried at 24 other places. Another learned potential climbed from 32 copies of the lowest tops. DFT tried 3 of the lowest paths, and a lower one may exist. Moves between sites and conformers are taken to be faster than the step. One calculator jumped between all these structures, which is the likely cause of any warning on its trajectory's energy.", "known_errors": ["Against 15 barriers of small molecules on Ru, Rh, Ir and NiAl, derived from measurements (three are those of functionals that match molecular beams, one of them RPBE), the mean absolute error was 0.41 eV (46% of the mean size) in rev-vdW-DF2, 0.50 (55%) in r²SCAN+rVV10, 0.35 (39%) in optB88-vdW and 0.16 (18%) in RPBE. On average rev-vdW-DF2 put the 7 from the gas 0.56 eV (77%) too low, the 5 splittings on the surface 0.29 eV (31%) too low and the 3 recombinations 0.28 eV (22%) too high. In rev-vdW-DF2, 29 differences between them of over 0.2 eV (0.87 on average) were 58% off, and 86% had the right sign. So rev-vdW-DF2 missed our pass mark (0.2 eV and 25%, with differences under 50% off and 85% right in sign). RPBE met it. Trends between faces are barely tested. No measured case had a halogen, a precursor or a large ligand, or was on Mo or a silicide.", "A random 162 steps were searched again on PET-MAD alone, about three times as hard and from another seed. In rev-vdW-DF2 its top was over 0.1 eV lower (about 14% of a typical barrier) in 24, and that much higher in 11. Only 10 of the lower ones were converged saddles that lead to the products, and those were at most 0.5 eV lower.", "As a test of the program alone, VASP made r²SCAN+rVV10 single points on the same structures for 1099 steps of smaller fragments without spin. Its barriers differed from our DFT code's by a mean 0.004 eV (0.6% of their mean size), and by at most 0.03."], "outcome": "The top is a saddle that was converged on DFT's forces, with a negative curvature along its mode. DFT relaxations from its two sides gave the structures before and after it. Those could stop at 0.05 eV/Å, so either may be a shelf and no true minimum.", "top_above_the_reactants_eV": {"rev-vdW-DF2": 1.19, "r²SCAN+rVV10": 1.24, "optB88-vdW": 1.28, "RPBE": 1.27, "range": "0.09 eV, 7% of their mean size (0.09 eV without RPBE)"}, "reaction_energy_eV": {"rev-vdW-DF2": -0.24, "r²SCAN+rVV10": -0.28, "optB88-vdW": -0.18, "RPBE": -0.14, "range": "0.14 eV, 67% of their mean size (0.10 eV without RPBE)", "signs": "agree"}, "rates": {"about": "By transition-state theory, at kT/h over the highest in free energy of the top and the two sides, with no tunnelling, diffusion or count of equivalent paths. Where two fragments meet, a constant is per site, and is to be multiplied by both coverages. The adsorbate's atoms vibrate harmonically on a rigid slab, with imaginary modes and those under 50 cm⁻¹ raised to that, which understates the entropy of what is loosely bound.", "°C": [200, 300, 400], "forward": {"rev-vdW-DF2_zero_point_change_to_the_top_eV": -0.23, "rev-vdW-DF2_prefactor_over_the_top_at_300_°C_per_s": "1.9e+13", "log10_rate_constant_per_s": {"rev-vdW-DF2": [3.0, 4.9, 6.2], "r²SCAN+rVV10": [2.4, 4.4, 5.8], "optB88-vdW": [2.0, 4.0, 5.5], "RPBE": [2.1, 4.2, 5.6], "range": [1.0, 0.9, 0.7], "range_without_RPBE": [1.0, 0.9, 0.7]}}, "backward": {"rev-vdW-DF2_zero_point_change_to_the_top_eV": -0.08, "rev-vdW-DF2_prefactor_over_the_top_at_300_°C_per_s": "2.1e+13", "log10_rate_constant_per_s": {"rev-vdW-DF2": [-1.1, 1.5, 3.3], "r²SCAN+rVV10": [-2.1, 0.6, 2.6], "optB88-vdW": [-1.5, 1.2, 3.0], "RPBE": [-0.9, 1.7, 3.5], "range": [1.2, 1.1, 0.9], "range_without_RPBE": [1.0, 0.9, 0.7]}}}, "in_rev-vdW-DF2": {"apart": {"CHNH*": "C to 2 Ni; N to 2 Ni", "HCN*": "C to 3 Ni; N to 3 Ni", "H*": "H to 3 Ni"}, "along_the_path": {"before": {"eV_against_the_top_on_the_structures_mesh": -1.18, "parting_N3–H4_Å": 1.03, "bonded": "C to 3 Ni; N to 3 Ni"}, "top": {"eV_against_the_top_on_the_structures_mesh": 0.0, "parting_N3–H4_Å": 1.27, "bonded": "C to 3 Ni; N to 3 Ni; H to 1 Ni"}, "after": {"eV_against_the_top_on_the_structures_mesh": -1.3, "parting_N3–H4_Å": 2.74, "bonded": "C to 3 Ni; N to 3 Ni; H to 3 Ni"}}, "at_the_top": {"bonds_to_the_slab_Å": {"C1–Ni(s)": [1.96, 1.98, 2.03], "N3–Ni(s)": [1.98, 2.02, 2.03], "H4–Ni(s)": [1.79]}, "own_bonds_Å": {"C1–H2": 1.1, "C1–N3": 1.36, "N3–H4": 1.27}, "bader_charge_e": -0.63, "bader_charges_e": {"C1": 0.13, "H2": 0.1, "N3": -1.04, "H4": 0.19}, "work_function_eV": {"clean": 5.33, "with_it": 4.99}, "d_band_centre_of_the_bonded_atoms_when_clean_eV": -1.46, "moment_of_the_cell_μB": {"clean": 41.45, "with_it": 39.64}, "largest_move_of_a_slab_atom_Å": 0.14, "wavenumbers_cm-1": "1138i 160 222 275 315 459 668 766 1014 1156 1182 2938", "structure_Å": "C1 0.00 0.00 1.40; H2 0.44 -0.27 2.38; N3 -1.20 0.63 1.39; H4 -2.26 -0.06 1.24; Ni(s) -1.22 -0.88 0.04; Ni(s) 1.25 -0.73 0.08; Ni(s) 0.09 1.47 0.08; Ni(s) -2.44 1.44 0.07"}}, "run_times": ["a search for a fragment's poses with the learned potential PET-MAD (68 atoms): 156 s on 16 vCPUs (Intel Xeon).", "a search for a step's saddles with the learned potential PET-MAD (68 atoms): 958 s on 16 vCPUs (Intel Xeon).", "rev-vdW-DF2 search for a saddle and its ends in our DFT code, with the learned potential PET-MAD choosing the steps (68 atoms): 1,616 s on 16 vCPUs (AMD EPYC).", "rev-vdW-DF2 relaxation of a slab in our DFT code (64 atoms): 78 s on 16 vCPUs (AMD EPYC).", "rev-vdW-DF2 single point on a slab in our DFT code, with a search for lower electronic states, 3 runs (64 to 68 atoms): 145 to 168 s each on 16 vCPUs (AMD EPYC, Intel Xeon).", "r²SCAN+rVV10 single point on a slab in our DFT code, with a search for lower electronic states, 2 runs (64 to 68 atoms): 409 to 550 s each on 16 vCPUs (AMD EPYC, Intel Xeon).", "optB88-vdW single point on a slab in our DFT code, with a search for lower electronic states, 2 runs (64 to 68 atoms): 158 to 246 s each on 16 vCPUs (AMD EPYC, Intel Xeon).", "RPBE single point on a slab in our DFT code, with a search for lower electronic states, 2 runs (64 to 68 atoms): 123 to 316 s each on 16 vCPUs (AMD EPYC, Intel Xeon).", "searches for saddles and their ends with a learned potential, and not DFT (68 atoms): 12 s on one shared H100.", "rev-vdW-DF2 force constants of an adsorbate by finite differences in our DFT code (68 atoms): 550 s on 16 vCPUs (AMD EPYC)."]}